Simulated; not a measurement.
{"formula": "Sc6ZnAs2", "space_group": "P-62m", "property": "plasma frequency and Fermi velocity", "method": {"name": "r²SCAN", "program": "The DFT code and BoltzTraP2 26.3.1", "known_error": "In our tests on 28 metals, its plasma frequencies missed the measured ones by 13% in the median and were mostly too high, most of all in the magnets Fe and FeSn, at 1.7 and 2.6 times the measured."}, "notes": ["BoltzTraP2 interpolated the bands from 108 irreducible k-points. The sums over the Fermi surface are at 300 K, without spin–orbit coupling. The plasma frequency is Drude's, unscreened. All electrons are taken to have one mean free path λ, which isn't calculated. Correlations that make electrons heavier are left out.", "These are the figures of the magnetic order that is given, and can change much with that order.", "The remaining notes are on the crystal's structure and ground state.", "r²SCAN can give a metal moments that are too large, or that the real one lacks, and can choose the wrong order."], "structure": {"cell": {"a": 7.332, "c": 3.978}, "sites": [["Sc", "3f", 0.4136, 0, 0], ["Sc", "3g", 0.7488, 0, 0.5], ["Zn", "1a", 0, 0, 0], ["As", "2d", "1/3", "2/3", 0.5]], "relaxed_in": "r²SCAN", "starting_structure": "a calculated one from the Alexandria database"}, "values": {"plasma_frequency_eV": 1.86, "rms_fermi_velocity_1e5_m_per_s": 2.51, "resistivity_times_mean_free_path_1e-16_ohm_m2": 38.7, "lowest_plasma_frequency_eV": 1.52, "highest_plasma_frequency_eV": 2.39, "resistivity_times_mean_free_path_along_best_axis_1e-16_ohm_m2": 24.3, "resistivity_times_mean_free_path_along_worst_axis_1e-16_ohm_m2": 54.9, "spin_polarisation_of_current_percent": 45}, "ground_state": {"method": "r²SCAN", "program": "dft", "energy_above_hull_meV_per_atom": 30, "magnetic_order": "ferromagnetic"}, "notes_on_the_results": {"notes": ["The plasma frequency is 1.52 eV in the ab plane and 2.39 along c, with a root mean square of 1.86.", "The resistivity times λ is 54.9 × 10⁻¹⁶ Ω m² in the ab plane and 24.3 along c, with a harmonic mean of 38.7.", "The mean plasma frequency is 1.58 eV for the majority spin and 0.97 eV for the minority spin, which add in squares. In these sums the two spins have 0.35 and 0.08 states per eV and atom, with root-mean-square velocities of 2.37 and 3.11 × 10⁵ m/s. With one relaxation time, the current's spin polarisation is 45%, in favour of the majority spin."]}, "run_times": {"this_property": ["r²SCAN single point with band energies, 3 runs (9 atoms, 637 k-points, spin-polarised): from 23 s (bands at 56 k-points) to 40 s (bands at 320 k-points) on 16 vCPUs (AMD EPYC), summing to 87 s.", "BoltzTraP2, band interpolation and Boltzmann transport, 2 runs (9 atoms, 12 bands): 5 s (56 irreducible k-points) and 5 s (108 irreducible k-points) on 4 vCPUs (AMD EPYC).", "Together these used 24 vCPU-minutes."]}}